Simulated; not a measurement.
{"formula": "C13H18O3", "space_group": "P2_1", "property": "relaxed structure and formation energy", "method": {"name": "r²SCAN+rVV10", "program": "dft", "known_error": "On molecular and organic crystals with hydrogen in our tests, none with a Hubbard U, it put 14 formation energies 0.1 eV per atom below their measured enthalpies, and made volumes 5% too small, on average. Its competing phases and elements may have used any of our builds. Put on one zero, their energies agreed within 0.13 meV per atom in nine of ten, but about one magnetic run in fifty ended in another state."}, "notes": ["The hull is built from a list of measured and predicted phases of these elements, in the same method. Most of those were relaxed by a learned potential and then loosely by DFT, which in a few left the potential's cell as it was.", "The formation energy leaves out zero-point energy, which matters with so much hydrogen.", "The cohesive energy is relative to free atoms, and not to free molecules.", "An organic compound can lie far above the hull and still keep, since its bonds change only over high barriers.", "The groups are judged by their atoms' distances, and leave out bonds to metals.", "A label such as C1 counts that element's sites, in the structure's order.", "The formation energy is relative to graphite, H₂ molecules and O₂ molecules.", "Our list of phases has no other structure of this formula, so none was compared.", "In a crystal of molecules, the gap in r²SCAN+rVV10 was typically 35 to 45% narrower than by G₀W₀ in our tests."], "structure": {"cell": {"a": 7.696, "b": 7.629, "c": 9.487, "beta": 97.15}, "sites": [["C", "2a", 0.0072, 0.0012, 0.3614], ["C", "2a", 0.0177, 0.3514, 0.8797], ["C", "2a", 0.0953, 0.4479, 0.7786], ["C", "2a", 0.1185, 0.3065, 0.0074], ["C", "2a", 0.1688, 0.7882, 0.1498], ["C", "2a", 0.1684, 0.886, 0.3992], ["C", "2a", 0.2495, 0.9945, 0.7793], ["C", "2a", 0.2702, 0.5, 0.8082], ["C", "2a", 0.2742, 0.8828, 0.2735], ["C", "2a", 0.2764, 0.9474, 0.5353], ["C", "2a", 0.2931, 0.3557, 0.0347], ["C", "2a", 0.3695, 0.4543, 0.9352], ["C", "2a", 0.4142, 0.4285, 0.4153], ["H", "2a", 0.0282, 0.7593, 0.6482], ["H", "2a", 0.0786, 0.4907, 0.5549], ["H", "2a", 0.0599, 0.2306, 0.0861], ["H", "2a", 0.1237, 0.7522, 0.4184], ["H", "2a", 0.1493, 0.9938, 0.8508], ["H", "2a", 0.1661, 0.6474, 0.1739], ["H", "2a", 0.2324, 0.7973, 0.0531], ["H", "2a", 0.3013, 0.1276, 0.7733], ["H", "2a", 0.302, 0.0178, 0.2439], ["H", "2a", 0.3211, 0.0832, 0.5262], ["H", "2a", 0.3286, 0.5774, 0.7301], ["H", "2a", 0.3548, 0.9043, 0.8186], ["H", "2a", 0.3113, 0.3319, 0.3888], ["H", "2a", 0.3687, 0.3179, 0.1342], ["H", "2a", 0.3999, 0.8176, 0.3023], ["H", "2a", 0.3943, 0.4956, 0.5139], ["H", "2a", 0.4092, 0.5266, 0.3306], ["H", "2a", 0.5052, 0.4954, 0.9562], ["O", "2a", 0.0697, 0.177, 0.3548], ["O", "2a", 0.1666, 0.9392, 0.6441], ["O", "2a", 0.4227, 0.8373, 0.5695]], "relaxed_in": "r²SCAN+rVV10", "before_relaxation": {"source": "a measured one from the Crystallography Open Database", "space_group": "P2_1", "cell": {"a": 7.872, "b": 7.923, "c": 9.822, "beta": 98.16}, "sites": [["C", "2a", 0.0117, 0, 0.3583], ["C", "2a", 0.0161, 0.3574, 0.8766], ["C", "2a", 0.0907, 0.4505, 0.7791], ["C", "2a", 0.1184, 0.3142, 0.0003], ["C", "2a", 0.1666, 0.7977, 0.1511], ["C", "2a", 0.1686, 0.8871, 0.395], ["C", "2a", 0.2399, 0.9968, 0.7639], ["C", "2a", 0.2621, 0.499, 0.807], ["C", "2a", 0.2709, 0.885, 0.2738], ["C", "2a", 0.274, 0.9432, 0.5296], ["C", "2a", 0.2874, 0.3609, 0.0266], ["C", "2a", 0.3611, 0.4559, 0.93], ["C", "2a", 0.422, 0.4215, 0.4238], ["H", "2a", 0.01, 0.7374, 0.651], ["H", "2a", 0.059, 0.4874, 0.577], ["H", "2a", 0.073, 0.2414, 0.069], ["H", "2a", 0.131, 0.7784, 0.403], ["H", "2a", 0.145, 0.9904, 0.825], ["H", "2a", 0.168, 0.6764, 0.165], ["H", "2a", 0.212, 0.8124, 0.067], ["H", "2a", 0.282, 0.1114, 0.751], ["H", "2a", 0.302, 0.0014, 0.248], ["H", "2a", 0.316, 0.0574, 0.526], ["H", "2a", 0.316, 0.5624, 0.746], ["H", "2a", 0.333, 0.9324, 0.808], ["H", "2a", 0.345, 0.3414, 0.4], ["H", "2a", 0.35, 0.3154, 0.111], ["H", "2a", 0.381, 0.8284, 0.292], ["H", "2a", 0.404, 0.4704, 0.505], ["H", "2a", 0.419, 0.5064, 0.356], ["H", "2a", 0.487, 0.5004, 0.947], ["O", "2a", 0.0729, 0.1715, 0.3531], ["O", "2a", 0.168, 0.9298, 0.6338], ["O", "2a", 0.418, 0.8378, 0.5622]]}}, "values": {"formation_energy_eV_per_atom": -0.235, "energy_above_hull_meV_per_atom": 161, "cohesive_energy_eV_per_atom": 4.67, "band_gap_eV": 4.62, "gap_is_direct": false, "least_direct_gap_eV": 4.67, "density_g_per_cm3": 1.34, "volume_Å3_per_atom": 8.13, "magnetic_order": "none", "covalent_groups_of_non_metals_per_formula_unit": {"C13H18O3": 1}, "dimensions_of_bonding": 0, "is_polar": true, "nearest_neighbours_Å": {"H–O": 0.98, "C–H": 1.08, "C–C": 1.39, "C–O": 1.41}, "neighbours": {"C1": "1 H at 1.10 Å, 1 O at 1.43 Å and 2 C at 1.51 and 1.53 Å", "C2 and C3": "3 C at 1.40 to 1.51 Å", "C4, C8, C11 and C12": "1 H at 1.08 to 1.09 Å and 2 C at 1.39 to 1.40 Å (C–C–C 119 to 121°)", "C5 and C9": "2 H at 1.09 to 1.10 Å (105 to 107° apart) and 2 C at 1.51 to 1.53 Å (C–C–C 109 to 113°)", "C6": "1 H at 1.10 Å and 3 C (1 at 1.52 and 2 at 1.53 Å)", "C7 and C13": "3 H at 1.09 to 1.10 Å and 1 O at 1.42 to 1.43 Å", "C10": "1 H at 1.10 Å, 2 O at 1.41 Å and 1 C at 1.52 Å", "H1": "1 O at 0.98 Å, facing 1 O at 1.74 Å (O–H···O 168°)", "H2, H3, H4, H5, H6, H7, H8, H9, H10, H11, H12, H13, H14, H15, H16, H17 and H18": "1 C at 1.08 to 1.10 Å", "O1": "1 H at 0.98 Å and 1 C at 1.43 Å", "O2 and O3": "2 C at 1.41 to 1.43 Å (114° apart)"}, "lowest_mixture_of_other_formulas": [{"formula": "CH4", "space_group": "I-43m", "share_of_atoms": 0.441, "formation_energy_eV_per_atom": -0.258, "structure_is_from": "the Materials Project"}, {"formula": "C", "share_of_atoms": 0.294}, {"formula": "H2O", "space_group": "R-3", "share_of_atoms": 0.265, "formation_energy_eV_per_atom": -1.067, "structure_is_from": "the Materials Project"}], "energy_above_that_mixture_meV_per_atom": 161}, "measured": ["Measured at 296 K: a = 7.872 Å, b = 7.923 Å, c = 9.822 Å and β = 98.16° (Yasuda et al., Organic letters, 2005; COD 1506563). The relaxed volume is 8.9% smaller. In the measured cell, the relaxed fractional coordinates put every atom but H within 0.16 Å of its measured place, and every H within 0.30 Å. A measured place of H is often rough, above all where it was found with X-rays, which hardly see H and put it too near the atom that it is bonded to."], "notes_on_the_results": {"notes": ["DFT reaches this structure both by itself and after a learned potential has taken the relaxation's first steps. No distortion of lower symmetry was looked for, except any that an order of spins or orbitals brings, so the crystal may be unstable against one.", "Its volume ends 9% smaller than in the measured structure from which it began. The calculation leaves out thermal and zero-point expansion.", "The strongest bonds, judged by their lengths, form separate C₁₃H₁₈O₃ groups, and the shortest contact between those is H–O at 1.74 Å. Between atoms other than H it is O–O at 2.70 Å.", "No moments survive from a start with parallel spins.", "The band gap is indirect, from Γ to a point near k = (0.36, 0, 0.03). The least direct gap lies at a point near k = (0.15, 0, 0.01). Here k is in the reciprocal axes of the conventional cell."]}, "run_times": {"relaxation_and_ground_state": ["The learned potential PET-MAD, first guess at the structure, which DFT may not use (68 atoms): 47 s on 4 vCPUs (AMD EPYC).", "r²SCAN+rVV10 single point, 2 runs (68 atoms, 18 k-points, spin-polarised): 20 to 27 s each on 16 vCPUs.", "r²SCAN+rVV10 relaxation, 3 runs (68 atoms): from 23 s (12 k-points, 11 steps) to 38 s (18 k-points, 14 steps) on 16 vCPUs, summing to 92 s.", "r²SCAN+rVV10 single point with band energies, 3 runs (68 atoms, 3×3×3 k-mesh): from 20 s (bands at 31 k-points) to 29 s (bands at 54 k-points) on 16 vCPUs (AMD EPYC), summing to 69 s.", "Together these used 59 vCPU-minutes."]}}